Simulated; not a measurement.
{"property": "binding of a point defect to a dislocation", "host": "AlAs", "host_structure": "zinc-blende", "dislocation": "30° Shockley partial", "burgers_vector": "1/6⟨112⟩, 2.32 Å long", "line": "⟨110⟩", "glide_plane": "{111}", "core": "As core", "form": "glide set, with its core atoms paired along the line", "defect": "Cd in place of Al", "series": ["Substitutes for Al, and its vacancy, at the 30° Shockley partial (As core) in AlAs, by defect", "Cd in place of Al at the dislocations of AlAs, by dislocation"], "definition": "The defect's energy in the perfect crystal less that at its best place found at the core, each over the same cell without it, so that a positive value means attraction. The defect is defined by the atoms added and removed, and may take any shape. The main value has the Fermi level at the middle of each method's own gap, and on each side the charge that HSE06 makes stable there, among those found. The cores' own bands keep their filling.", "cell": "A periodic cell of 576 atoms, 16.1 Å long along the line, has two straight dislocations of opposite sign, joined by a ribbon of intrinsic stacking fault. Each lies 19 Å from the nearest other, and the cell was strained to cancel its mean stress, except along the line. The two cores are chemically unlike, and can carry opposite charges, which shifts each one's electrostatic potential. One dislocation takes the defect.", "method": "Plane-wave PAW DFT in our DFT code, at 0 K, with no vibrations or spin–orbit coupling. Every run has a cutoff of 330 eV (the middle of its fade, and below the program's default for many elements), with our DFT code's larger frozen core for As, and Gaussian smearing of 0.01 eV. r²SCAN relaxed the structures, at its own lattice. The values in HSE06 and a dielectric-dependent r²SCAN hybrid (12.1% exact exchange, which is 1/ε∞ in r²SCAN) are single points on those. Each supercell's energy follows our DFT code's search for lower electronic states, magnetic ones included. The reference is a perfect supercell of 576 atoms with the same length along the line. Forces are under 0.02 eV/Å, at the k-point (¼, ¼, ¼). Charged cells have Kumagai and Oba's correction, with r²SCAN's static permittivity (a mean of 10.3), and the two cells are aligned by the potential at the atoms farthest from the cores. A charge counts only where our own test finds its carriers bound to the defect, and not spread through the cell or along a core. A carrier that only a hybrid's own relaxation would trap is missed.", "search": "At the core the learned potential PET-MAD made 67 relaxations, from unlike sites and from random leaps. At each charge of the main search another learned potential relaxed 47 starts. DFT relaxed 22 structures: the lowest of those and some sites picked for their strain or bonding, and at other charges its own lowest and some with a bond opened. The perfect crystal was searched likewise, with 5 in DFT.", "known_errors": "This kind of calculation missed its small check against measurements. In Si, r²SCAN binds neutral O 44% and neutral B 90% more strongly than measured, and neutral Au 53% more weakly, though measurements average over sites. A weaker check of sites, mostly against images of nitride alloys, passed with 9 of 10: in eight cases in GaN, AlN and diamond (four from one experiment) r²SCAN puts the solute on the observed side of the core, as its size alone would, and in GaN it picks the dislocation that gathers more Al, but not the one that gathers more Mg. Binding energies in other hosts, and the charge levels, are unchecked. In 15 repeats, a cell with 1.8 times the atoms changed r²SCAN's binding by 0.025 eV (3%) on average, and by up to 0.08 eV (20%) for a charged dopant in GaAs. In 5, a longer line changed it by 0.016 eV (1%) on average. In 29 random cases, two searches from different seeds, one twice as wide and neither with exchanges of atoms, gave main values within 0.05 eV in 25. For a vacancy and an interstitial in SiC they differed by 0.6 and 0.7 eV (19 and 66%). In 6 cases the energy at some charge differed by over 0.1 eV, so the other charges and the levels are less sure. On 67 bindings in 14 semiconductors, r²SCAN in VASP differed by 0.024 eV (2%) on average, and at most by 0.18 eV (43%), for Cu in InP. That leaves out five in which VASP ended in another spin state, and those in which it gave no value. In 58 tests of r²SCAN, PBEsol and RPBE on small cells, these settings gave forces within 0.5% of those at 600 eV with the default cores.", "doubts": ["A charged defect's binding here includes the electrostatic potential of a charged line, which depends on the distance to the other core, and in a real crystal on its screening."], "charge": {"at_the_core": -1, "in_the_perfect_crystal": -1}, "binding_energy_eV": {"r²SCAN": 0.56, "HSE06": 0.57, "dielectric-dependent r²SCAN hybrid": 0.58}, "agreement": "All find attraction. They span 0.02 eV, or 4% of their mean size.", "by_charge": {"+1": {"r²SCAN at the core": "changes the other dislocation's bonds, probably by passing carriers to it", "r²SCAN in the perfect crystal": "leaves holes in a band"}, "0": {"r²SCAN at the core": "leaves holes in a band", "r²SCAN in the perfect crystal": "4 As at 2.59–2.64 Å, 1.0 μB"}, "−1": {"r²SCAN at the core": "4 As at 2.62–2.67 Å, 0.0 μB", "r²SCAN in the perfect crystal": "4 As at 2.60 Å, 0.0 μB", "binding_eV": {"r²SCAN": 0.56, "HSE06": 0.57}}, "−2": {"r²SCAN at the core": "4 As at 2.61–2.67 Å, 1.0 μB, but not stable while the clean core is neutral, so the core itself may hold these carriers", "r²SCAN in the perfect crystal": "not calculated"}, "−3": {"r²SCAN at the core": "4 As at 2.60–2.66 Å, 0.0 μB, but not stable while the clean core is neutral, so the core itself may hold these carriers", "r²SCAN in the perfect crystal": "not calculated"}}, "charge_levels": {"about": "Transitions between the charges that count, in eV above the perfect crystal's valence edge, so with no shallow, hydrogen-like ones. HSE06 has only the charges that r²SCAN makes stable, or nearly so, in or near its gap, at the core or in the crystal. The core's are given only within the window in which the clean core stays neutral, as judged by the clean array's bands and by opening a bond to trap two carriers.", "r²SCAN": {"crystal's_gap": 1.81, "in_the_perfect_crystal": {"0/−1": 0.15}, "window": [0.69, 1.05], "at_the_core": "none found", "binding_eV_with_the_Fermi_level_at_the_window's_ends": [0.56, 0.56]}, "HSE06": {"crystal's_gap": 2.09, "in_the_perfect_crystal": {"0/−1": 0.19}, "window": [0.68, 1.34], "at_the_core": "none found", "binding_eV_with_the_Fermi_level_at_the_window's_ends": [0.57, 0.57]}}, "by_place": {"about": "r²SCAN's binding at each unlike place that it relaxed, with the charge −1 there and in the perfect crystal.", "columns": ["x from the core's middle (Å)", "y", "the clean site's volume (% over the crystal's)", "nearest atoms", "binding (eV)"], "rows": [[1.8, 0.1, 7.8, "4 As at 2.62–2.67 Å", 0.56], [-2.3, 0.1, 7.2, "4 As at 2.61–2.67 Å", 0.55], [0.4, 3.3, 3.2, "4 As at 2.60–2.66 Å", 0.5], [0.4, 3.3, 3.2, "4 As at 2.60–2.67 Å", 0.47], [2.1, 0.2, -0.8, "4 As at 2.58–2.61 Å", 0.21], [-8.9, 10.0, 0.1, "4 As at 2.60 Å", -0.01, "between the dislocations"], [1.0, -6.7, -2.7, "4 As at 2.57–2.58 Å", -0.12]]}, "structures_in_r²SCAN": {"about": "Of the main states. Atoms are given in Å from the guest, with z along the line, and at the core y normal to {111}. The crystal's nearest neighbours are 2.46 Å apart. A Löwdin charge depends on its basis, and suits only a comparison of the two places.", "clean_core": {"period_ang": 8.03, "in_8.03_ang_of_line": {"rings_of_3_4_5_or_7_atoms": {"5": 3}, "atoms_without_their_four_usual_neighbours": {"As bonded to 3 Al and 1 As": 2}}, "shortest_and_longest_bonds_ang": {"Al–As": [2.41, 2.55], "As–As": [2.53, 2.53]}, "least_and_greatest_bond_angle_deg": [91, 125]}, "at_the_core": {"ang_from_the_core's_middle": 1.8, "side": "level with its middle", "clean_site's_Voronoi_volume_percent_over_the_crystal's": 7.8, "clean_site's_neighbours": {"As": 4}, "electron's_potential_energy_at_the_clean_site_over_the_far_atoms'_eV": -0.46, "nearest_atoms": "4 As at 2.62–2.67 Å", "ang_off_its_site": 0.05, "host_atoms_that_moved_over_0.3_bonds": 0, "Lowdin_charge_e": 1.27, "moment_added_to_the_cell_muB": 0.0, "charge_correction_eV": 0.07, "atoms": ["Cd 0.00 0.00 0.00", "As -0.26 2.53 -0.61", "As 1.20 -0.86 -2.17", "As 1.40 -0.94 2.02", "As -2.17 -1.05 1.14", "Al -1.46 3.22 1.35", "Al 0.15 -0.03 3.85", "Al 2.08 3.28 -0.46", "Al 3.59 -0.01 1.85", "Al -2.11 -3.41 0.46", "Al 1.34 -3.27 -1.96", "Al 3.47 -0.01 -2.20", "As -0.20 2.40 3.43", "Al 1.40 -3.35 2.12", "Al 0.19 -0.01 -4.21", "As -2.06 -1.04 3.63", "Al -4.29 0.01 0.78", "As 3.31 2.44 1.58"]}, "in_the_perfect_crystal": {"nearest_atoms": "4 As at 2.60 Å", "ang_off_its_site": 0.0, "host_atoms_that_moved_over_0.3_bonds": 0, "Lowdin_charge_e": 1.29, "moment_added_to_the_cell_muB": 0.0, "charge_correction_eV": 0.08, "atoms": ["Cd 0.00 0.00 0.00", "As 1.23 -0.87 2.12", "As 1.23 -0.87 -2.12", "As -2.45 -0.87 0.00", "As 0.00 2.60 0.00", "Al 0.02 -0.02 4.02", "Al 0.02 -0.02 -4.03", "Al -3.50 -0.02 2.00", "Al -1.15 3.31 2.00", "Al 2.31 3.31 0.00", "Al -2.35 -3.28 0.00", "Al -3.50 -0.02 -2.00", "Al -1.15 3.31 -2.00", "Al 3.49 -0.02 2.03", "Al 3.49 -0.02 -2.03", "Al 1.18 -3.28 2.03", "Al 1.18 -3.28 -2.03"]}}, "run_times": ["r²SCAN relaxation of the host alone in the dipole's cell, with a search for lower electronic states, in our DFT code (576 atoms): 28 s on one H100.", "a search of a defect's sites and shapes, with the learned potential PET-MAD, 2 runs (576 atoms): 223 to 244 s each on 16 vCPUs (AMD EPYC 9755).", "r²SCAN relaxation of the defect in the dipole's cell, with a search for lower electronic states, in our DFT code, 22 runs (576 atoms): 28 to 145 s each on one H100.", "relaxations with a learned potential, and not DFT, 8 runs (576 atoms): 3 to 8 s each on one shared H100.", "r²SCAN relaxation of the host after the guest has left, in the dipole's cell, with a search for lower electronic states, in our DFT code, 2 runs (576 atoms): 40 to 47 s each on one H100.", "HSE06 single point of the defect in the dipole's cell, with a search for lower electronic states, in our DFT code, 3 runs (576 atoms): 48 to 55 s each on one H100.", "HSE06 single point of the host alone in the dipole's cell, with a search for lower electronic states, in our DFT code (576 atoms): 48 s on one H100.", "r²SCAN relaxation of carriers that the clean core traps, in the dipole's cell, with a search for lower electronic states, in our DFT code, 2 runs (576 atoms): 32 to 42 s each on one H100.", "HSE06 single point of carriers that the clean core traps, in the dipole's cell, with a search for lower electronic states, in our DFT code (576 atoms): 60 s on one H100.", "dielectric-dependent r²SCAN hybrid single point of the defect in the dipole's cell, with a search for lower electronic states, in our DFT code (576 atoms): 68 s on one H100.", "dielectric-dependent r²SCAN hybrid single point of the host alone in the dipole's cell, with a search for lower electronic states, in our DFT code (576 atoms): 67 s on one H100.", "r²SCAN relaxation of the host alone in the perfect supercell, with a search for lower electronic states, in our DFT code (576 atoms): 24 s on one H100.", "r²SCAN relaxation of the defect in the perfect supercell, with a search for lower electronic states, in our DFT code, 5 runs (576 atoms): 27 to 72 s each on one H100.", "HSE06 single point of the defect in the perfect supercell, with a search for lower electronic states, in our DFT code, 2 runs (576 atoms): 50 to 62 s each on one H100.", "HSE06 single point of the host alone in the perfect supercell, with a search for lower electronic states, in our DFT code (576 atoms): 50 s on one H100.", "dielectric-dependent r²SCAN hybrid single point of the defect in the perfect supercell, with a search for lower electronic states, in our DFT code (576 atoms): 69 s on one H100.", "dielectric-dependent r²SCAN hybrid single point of the host alone in the perfect supercell, with a search for lower electronic states, in our DFT code (576 atoms): 72 s on one H100."]}